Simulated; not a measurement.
{"formula": "Pd2CuAu", "space_group": "P4/mmm", "property": "optical response and colour of a metal", "method": {"name": "r²SCAN", "program": "dft", "known_error": "In our tests on 21 metals, its reflectance near 633 nm missed the measured one by 4 percentage points in the median, but by 19 to 28 in copper, TiN and AuAl₂, and in an earlier test by 38 in VN."}, "notes": ["The spectrum is that of independent particles, without local fields or spin–orbit coupling. The free electrons' damping isn't calculated, but taken as 0.1 eV. The transitions between bands are smeared by 0.1 eV, and their lifetimes, which would smooth peaks and dips, are left out.", "A reflectance is a flat surface's at normal incidence, and the colour is that of its mirror reflection in daylight. They and ε are means over polarisations. The film is free-standing and has that mean ε, and the sunlight is AM1.5G. The sphere is far smaller than the wavelength, and a value for a range is a mean over photon energy.", "r²SCAN puts the filled d bands of Cu and Au too high, so any transitions from them begin too low, in a true metal by some tenths of an eV.", "The lowest plasmon is taken as the first energy at which ε₁ rises through zero with an ε₂ under 2, or under 5 if that zero is sharp."], "values": {"unscreened_plasma_energy_of_free_electrons_eV": 6.38, "least_unscreened_plasma_energy_over_polarisations_eV": 5.87, "polarisation_of_plasmon_and_onset": "across c", "lowest_plasmon_eV": null, "interband_onset_eV": null, "reflectance_percent": {"450 nm": 53, "550 nm": 59, "633 nm": 64, "650 nm": 65}, "permittivity_at_633_nm": {"ε1": -9.5, "ε2": 16}, "interband_ε2": {"0.5 eV": 36, "0.75 eV": 30, "1 eV": 28, "1.25 eV": 25, "1.5 eV": 23, "2 eV": 15, "3 eV": 10, "5 eV": 5.4}, "plasmonic_quality_−ε1/ε2_at_633_nm": 0.58, "colour_CIELAB": {"L*": 82, "a*": 2, "b*": 7, "C*": 7}, "sunlight_absorbed_by_an_opaque_piece_percent": 34, "daylight_through_a_10_nm_film_percent": 30, "width_of_hyperbolic_range_eV": 0.0, "absorption_of_a_small_sphere_in_water_um2_per_um3": {"400 to 700 nm": 21, "700 to 1350 nm": 4.8}, "mean_interband_ε2_from_800_to_2500_nm": 28}, "structure": {"cell": {"a": 2.828, "c": 7.356}, "sites": [["Pd", "2g", 0, 0, 0.2241], ["Cu", "1c", 0.5, 0.5, 0], ["Au", "1d", 0.5, 0.5, 0.5]], "relaxed_in": "r²SCAN", "starting_structure": "a calculated one from the Alexandria database"}, "ground_state": {"method": "r²SCAN", "program": "dft", "energy_above_hull_meV_per_atom": 12, "magnetic_order": "none"}, "notes_on_the_results": {"notes": ["The free electrons' plasma energy is 6.38 eV (6.6 across c and 5.9 along c). The plasmon is given for light polarised across c, where the crystal conducts best. That polarisation's ε₁ first rises through zero at 7.40 eV, but with an ε₂ of 3.0 that is too damped to count as a plasmon. With such a loss a zero counts only if its width is under a fifth of its energy, and this one's width is 6.28 eV. That polarisation has no plasmon up to 24 eV.", "For light polarised across c, the ε₂ of the transitions between bands is already over 1 at 0.3 eV, the lowest energy that is looked at, so no onset is given.", "At 633 nm, depending on the polarisation, it reflects 65% across c and 62% along c, a contrast of 3 points.", "The absorption of a small sphere of it in water has no strong, clear peak between 0.5 and 5 eV, but rises to 85 μm² per μm³ by 5 eV. The sphere's plasmon needs ε₁ near −3.5 and a small ε₂.", "From 7.00 eV to 7.40 eV, ε₁ is negative for one polarisation and positive for another, and that is the widest of several such stretches. But to count as hyperbolic it has to be larger in size than ε₂ in both, and no such range is 0.05 eV wide. Within that stretch it comes nearest at 7.19 eV, where ε is −0.24 + 3.2i across c and 0.24 + 3.1i along c."]}, "run_times": {"this_property": ["r²SCAN single point with independent-particle optics (4 atoms, 968 k-points, 484-point k-mesh for the optics, 68 bands, k·p interpolation between the k-points): 62 s on 4 vCPUs (AMD EPYC)."]}}